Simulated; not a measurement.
{"formula": "Zn2SnCl6", "space_group": "C2/c", "property": "relaxed structure and formation energy", "method": {"name": "r²SCAN+rVV10", "program": "dft"}, "notes": ["A learned potential took the relaxation's first steps, and DFT finished it. No distortion of lower symmetry was looked for, except any that an order of spins or orbitals brings, so the crystal may be unstable against one.", "The values with spin–orbit coupling rest on a further run, with no atom moved. All the others leave it out.", "The hull is built from a list of measured and predicted phases of these elements, in the same method. Most of those were relaxed by a learned potential and then loosely by DFT, which in a few left the potential's cell as it was.", "A label such as Cl1 counts that element's sites, in the structure's order.", "The formation energy is relative to hcp Zn, grey Sn and Cl₂ molecules.", "Our list of phases has no other structure of this formula, so none was compared.", "The gap of a halide in r²SCAN+rVV10 is typically 25 to 35% too narrow, by our tests."], "values": {"formation_energy_eV_per_atom": -1.317, "energy_above_hull_meV_per_atom": 38, "cohesive_energy_eV_per_atom": 2.95, "band_gap_eV": 3.34, "gap_is_direct": true, "least_direct_gap_eV": 3.34, "density_g_per_cm3": 3.23, "volume_Å3_per_atom": 26.41, "magnetic_order": "none", "formation_energy_with_spin_orbit_eV_per_atom": -1.313, "band_gap_with_spin_orbit_eV": 3.3, "least_direct_gap_with_spin_orbit_eV": 3.3, "dimensions_of_bonding": 3, "is_polar": false, "nearest_neighbours_Å": {"Zn–Cl": 2.26, "Sn–Cl": 2.61}, "neighbours": {"Zn": "4 Cl (2 at 2.26, 1 at 2.27 and 1 at 2.28 Å) [ZnCl₄ tetrahedron, angles 104 to 113°]", "Sn": "6 Cl (2 at 2.61, 2 at 2.85 and 2 at 3.19 Å)", "Cl1": "1 Zn at 2.27 Å and 1 Sn at 2.61 Å (Zn–Cl–Sn 122°)", "Cl2": "1 Zn at 2.26 Å and 2 Sn at 2.85 and 3.19 Å", "Cl3": "2 Zn at 2.26 and 2.28 Å (111° apart)"}, "shortest_distances_of_other_pairs_Å": {"Zn–Zn": 3.74}, "lowest_mixture_of_other_formulas": [{"formula": "ZnCl2", "space_group": "P4_2/nmc", "share_of_atoms": 0.667, "formation_energy_eV_per_atom": -1.424, "structure_is_from": "the Materials Project"}, {"formula": "SnCl2", "space_group": "Pnma", "share_of_atoms": 0.333, "formation_energy_eV_per_atom": -1.218, "structure_is_from": "the Materials Project"}], "energy_above_that_mixture_meV_per_atom": 38}, "structure": {"cell": {"a": 12.614, "b": 11.907, "c": 6.423, "beta": 99.81}, "sites": [["Zn", "8f", 0.1886, 0.0803, 0.3147], ["Sn", "4e", 0, 0.3811, 0.25], ["Cl", "8f", 0.1198, 0.2283, 0.1121], ["Cl", "8f", 0.1309, 0.4002, 0.6572], ["Cl", "8f", 0.1337, 0.08, 0.6323]], "relaxed_in": "r²SCAN+rVV10", "before_relaxation": {"source": "a calculated one from the Alexandria database", "space_group": "C2/c", "cell": {"a": 13.108, "b": 12.234, "c": 6.739, "beta": 101.56}, "sites": [["Zn", "8f", 0.1947, 0.078, 0.3057], ["Sn", "4e", 0, 0.3769, 0.25], ["Cl", "8f", 0.1255, 0.23, 0.1271], ["Cl", "8f", 0.1269, 0.4125, 0.6485], ["Cl", "8f", 0.1388, 0.0732, 0.6078]]}}, "notes_on_the_results": {"notes": ["Through its 4 Cl, Zn shares corners with 2 Zn (Zn–Cl–Zn 111°) and 3 Sn. Through its 6 Cl, Sn shares edges with 2 Sn, and corners with 6 Zn.", "No moments survive from a start with parallel spins.", "The band gap is direct, at the zone-boundary point k = (1, 0, 0). Here k is in the reciprocal axes of the conventional cell."], "on_the_method": {"known_error": "On compounds with a large volume per atom in our tests, it missed measured formation enthalpies by 0.06 eV per atom and volumes by 1.7% on average. Its competing phases and elements may have used any of our builds. Put on one zero, their energies agreed within 0.13 meV per atom in nine of ten, but about one magnetic run in fifty ended in another state."}}, "run_times": {"relaxation_and_ground_state": ["The learned potential PET-MAD, first guess at the structure, which DFT may not use (18 atoms): 12 s on 4 vCPUs (Intel Xeon).", "r²SCAN+rVV10 single point, 2 runs (18 atoms): 8 s (24 k-points, spin-polarised) and 9 s (90 k-points) on 16 vCPUs (Intel Xeon).", "r²SCAN+rVV10 single point (18 atoms, 12 k-points): 9 s on 4 vCPUs (Intel Xeon).", "r²SCAN+rVV10 relaxation (18 atoms, 24 k-points, 10 steps): 12 s on 16 vCPUs (Intel Xeon).", "r²SCAN+rVV10 single point with band energies, 3 runs (18 atoms, 24 k-points): from 5 s (bands at 25 k-points) to 11 s (bands at 46 k-points) on 16 vCPUs, summing to 23 s.", "r²SCAN+rVV10+SOC single point with band energies (18 atoms, 12 k-points, bands at 11 k-points): 13 s on 16 vCPUs (Intel Xeon).", "Together these used 19 vCPU-minutes."]}}